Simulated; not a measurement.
{"material": "amorphous SiO₂/largely crystalline HfO₂ with an oxide layer of 75% Ga and 25% La", "family": "dipole layers between amorphous silica and largely crystalline hafnia", "design": {"dopant": "Ga", "codopant": "La", "share": 25}, "added_cations_1e14_per_cm2": {"Ga": 5.44, "La": 1.81}, "method": "Learned potentials made this structure. NEP89 quenched the two films, and PET-MAD relaxed them, and then, with every mass set to 25 u, melted the middle of the stack at 5000 K, held it at 3200 K for 4.5 ps, cooled it to 1400 K in 9 ps and then to 100 K, and relaxed it. r²SCAN at 500 eV (PAW, Γ point, dipole correction) then relaxed it for up to 12 steps, towards 0.12 eV/Å. Atoms tagged 0 stayed where the potentials put them, and those tagged 2 moved as one body. The undoped stacks' and crystalline oxides' values were calculated beforehand in the DFT code, with the same PAW files. A threshold shift is the vacuum step of a blank, which is the same stack with a layer of HfO₂, less this stack's.", "check_against_measurements": "This method missed its check: for six elements, differences between mean shifts were 0.32 V off, where 0.25 was allowed and predicting no change gives 0.44. That supports a large change's direction, and not its size. The other quantities are unchecked. No measured shift was compared for Ga.", "limits": "There is no silicon channel, gate metal or fixed charge, and the layer was put at the interface by hand. The potentials have no explicit long-range electrostatics. PET-MAD's energies favour large dipoles more than r²SCAN's do, so it probably exaggerates differences between layers. The slab's free faces can set its gap. The melt's height is fixed by an assumed volume for each oxide, which the added thickness mostly repeats.", "note": "This is one small glass. Its step scatters from glass to glass by 0.6 to 1.2 V, depending on the layer, so only the mean of many is a prediction. A state's shares are as the DFT code divides it among the atoms, and another division would give other shares.", "zero_of_the_shifts": "The blank only adds HfO₂ to HfO₂, which should shift nothing, yet its vacuum step lies 0.26 ± 0.05 V from that of the stack with no layer, for an unknown cause. So the zero of these shifts is unsure by about that much, and those from the blank were mostly more negative than the measured ones. This layer's mean shift is negative from the blank and positive from the stack with no layer, so the calculation doesn't show which way it moves a threshold.", "threshold_shift_of_all_cells_V": {"mean": -0.151, "standard_error": 0.07, "cells": 128, "mean_from_the_stack_with_no_layer": 0.114}, "r2SCAN": {"vacuum_step_hafnia_less_silica_eV": -1.405, "slab_gap_eV": 3.952, "highest_filled_state_shares": {"O": 0.95, "Si": 0.0, "Hf": 0.05, "Ga": 0.0, "La": 0.0}, "lowest_empty_state_shares": {"O": 0.32, "Si": 0.01, "Hf": 0.06, "Ga": 0.11, "La": 0.5}, "threshold_shift_V": 0.235, "largest_force_left_eV_per_angstrom": 0.116, "dopants": {"Ga": {"effective_coordination_number": 4.19, "oxygen_bond_angstrom": 1.877, "share_of_its_oxygens_on_Si": 0.47, "share_of_its_oxygens_on_Hf": 0.42}, "La": {"effective_coordination_number": 4.37, "oxygen_bond_angstrom": 2.397, "share_of_its_oxygens_on_Si": 0.22, "share_of_its_oxygens_on_Hf": 0.56}}, "Si_O_Si_bridges": 43, "oxygens_on_one_Si": 10, "O_O_bonds": 0}, "structure_from_the_learned_potentials": {"cell_angstrom": [10.5, 10.5, 29.0], "elements": "O O O O O Si Si O O O O O O O Si O O Si O O O Si Si Si Si O O Si O O O Si O Si O O O O O O O Si O O O Si O Si O O Si Si O O Si O Si O O Si Si O O O Si O Si O O Si O Si Hf Hf Hf Hf Hf O O O O Hf O O Hf O Hf Hf Hf O O O O Hf O Hf O O O O O O O O O O O O O O O Hf Hf O Hf O Hf O O O Hf O Hf O O O O Hf O Hf O Hf Hf Hf O O O O O O O O O Hf O O O Ga Ga Ga La O Ga O O O O La O O O Ga Ga O", "tags": "11101111001111100001111010001011000001101101100001000001001011000110000121212121212221212211122211122221221121121221221211112211111121221221221111111111111111111111", "positions_angstrom": [[3.786, 1.044, 12.814], [2.58, 7.878, 10.762], [2.268, 4.666, 10.148], [6.349, 4.383, 5.885], [7.034, 8.98, 9.428], [3.3, 7.432, 12.161], [2.134, 4.658, 11.774], [4.888, 7.214, 11.791], [3.03, 7.819, 6.238], [0.044, 4.913, 8.616], [8.267, 3.217, 12.372], [5.685, 2.798, 12.481], [8.174, 10.051, 11.721], [6.515, 5.095, 11.633], [0.852, 0.472, 11.154], [4.617, 9.996, 6.406], [5.6, 1.878, 5.892], [1.66, 4.864, 8.672], [2.139, 3.711, 7.64], [2.985, 8.365, 13.466], [7.48, 7.523, 11.57], [6.82, 3.517, 11.558], [2.475, 8.996, 9.592], [7.954, 4.515, 6.15], [6.228, 6.59, 11.116], [3.749, 8.804, 8.587], [10.024, 2.492, 7.571], [2.183, 3.877, 6.019], [6.638, 2.945, 10.048], [4.959, 3.397, 7.965], [8.872, 0.991, 13.908], [9.152, 10.159, 13.023], [3.728, 3.622, 5.589], [8.817, 10.15, 6.286], [9.662, 0.844, 5.554], [1.021, 2.878, 5.424], [1.15, 9.013, 8.584], [3.155, 3.52, 12.338], [6.25, 6.544, 9.481], [2.187, 6.271, 8.077], [2.707, 5.974, 12.529], [4.184, 2.311, 11.952], [5.723, 0.973, 8.364], [9.484, 8.457, 10.055], [2.24, 10.346, 10.548], [6.803, 7.678, 8.437], [1.872, 5.429, 5.61], [10.202, 9.527, 9.068], [5.679, 7.827, 7.268], [0.889, 1.952, 11.753], [5.149, 3.364, 6.337], [10.038, 2.383, 5.943], [9.385, 9.998, 7.787], [8.171, 4.303, 7.765], [5.798, 0.552, 6.782], [4.248, 2.138, 10.316], [9.48, 3.697, 8.513], [8.848, 3.365, 5.403], [8.948, 8.806, 13.893], [4.233, 8.568, 7.072], [8.025, 8.782, 10.717], [9.232, 3.177, 9.983], [7.244, 10.468, 6.402], [8.555, 5.945, 5.633], [9.135, 7.288, 6.352], [0.581, 4.569, 12.174], [5.385, 2.362, 9.164], [8.223, 7.359, 7.711], [0.26, 7.228, 6.53], [1.817, 6.752, 6.566], [8.934, 8.699, 5.551], [9.472, 8.41, 15.394], [1.037, 1.243, 23.16], [5.238, 4.664, 19.42], [3.631, 2.994, 22.075], [0.277, 8.15, 19.529], [8.88, 6.493, 22.052], [3.894, 2.998, 19.899], [2.515, 4.742, 21.78], [6.456, 6.372, 19.493], [7.76, 4.744, 21.768], [2.618, 2.866, 18.223], [5.002, 2.998, 23.549], [7.444, 9.988, 23.586], [6.296, 1.242, 23.172], [8.853, 4.87, 17.643], [3.632, 6.495, 22.073], [7.728, 2.917, 18.063], [8.878, 9.993, 22.051], [2.188, 2.991, 23.597], [0.258, 10.13, 12.484], [1.219, 6.259, 19.399], [4.068, 8.273, 18.009], [6.297, 4.743, 23.169], [10.246, 2.993, 23.527], [1.041, 4.741, 23.162], [0.943, 4.108, 17.538], [6.426, 2.991, 19.674], [0.52, 1.647, 15.406], [5.041, 1.25, 21.59], [5.042, 8.244, 21.589], [7.445, 6.494, 23.583], [2.187, 6.494, 23.589], [3.929, 10.002, 19.894], [7.761, 8.243, 21.765], [10.288, 1.247, 21.571], [6.733, 1.136, 17.945], [1.199, 2.994, 19.76], [10.289, 8.247, 21.572], [9.09, 3.055, 19.735], [2.808, 9.702, 16.007], [6.298, 8.241, 23.167], [8.022, 6.721, 18.252], [7.445, 2.994, 23.585], [1.04, 8.244, 23.16], [3.948, 6.497, 19.899], [3.63, 9.996, 22.072], [5.001, 9.996, 23.544], [6.226, 4.347, 17.53], [2.186, 9.994, 23.593], [2.716, 10.007, 18.125], [9.19, 6.354, 19.894], [5.311, 1.198, 19.479], [6.471, 9.974, 19.791], [10.247, 6.494, 23.527], [5.001, 6.495, 23.549], [1.483, 1.19, 17.925], [5.38, 8.249, 19.492], [1.559, 8.245, 17.922], [2.834, 6.665, 18.132], [9.292, 8.273, 18.275], [10.457, 4.608, 19.335], [8.878, 2.994, 22.052], [0.101, 1.202, 19.466], [2.513, 1.246, 21.777], [10.289, 4.742, 21.574], [3.976, 1.27, 17.953], [2.516, 8.247, 21.779], [5.039, 4.748, 21.589], [9.275, 1.239, 17.89], [10.245, 9.999, 23.526], [7.76, 1.243, 21.774], [9.154, 10.145, 19.954], [7.962, 9.998, 18.326], [8.093, 2.402, 15.969], [2.792, 3.204, 15.871], [8.951, 9.736, 16.26], [10.057, 3.233, 11.553], [0.907, 3.418, 15.801], [9.358, 1.026, 15.89], [4.643, 4.605, 15.73], [10.306, 0.384, 9.946], [8.271, 3.101, 14.267], [3.127, 6.509, 16.037], [7.249, 4.636, 14.772], [8.69, 7.065, 16.007], [1.218, 9.964, 19.691], [2.202, 0.482, 14.224], [9.958, 4.168, 14.869], [6.796, 8.326, 17.91], [3.722, 4.733, 17.959], [2.395, 8.02, 15.261], [8.714, 5.251, 15.701], [0.548, 8.18, 15.257]]}, "structure_after_r2SCAN": {"cell_angstrom": [10.5, 10.5, 29.0], "elements": "O O O O O Si Si O O O O O O O Si O O Si O O O Si Si Si Si O O Si O O O Si O Si O O O O O O O Si O O O Si O Si O O Si Si O O Si O Si O O Si Si O O O Si O Si O O Si O Si Hf Hf Hf Hf Hf O O O O Hf O O Hf O Hf Hf Hf O O O O Hf O Hf O O O O O O O O O O O O O O O Hf Hf O Hf O Hf O O O Hf O Hf O O O O Hf O Hf O Hf Hf Hf O O O O O O O O O Hf O O O Ga Ga Ga La O Ga O O O O La O O O Ga Ga O", "tags": "11101111001111100001111010001011000001101101100001000001001011000110000121212121212221212211122211122221221121121221221211112211111121221221221111111111111111111111", "positions_angstrom": [[3.916, 0.936, 12.698], [2.618, 7.824, 10.708], [2.298, 4.605, 10.119], [6.349, 4.383, 5.885], [7.01, 8.957, 9.436], [3.371, 7.278, 12.04], [2.114, 4.565, 11.737], [4.933, 6.962, 11.681], [3.03, 7.819, 6.238], [0.044, 4.913, 8.616], [8.298, 2.902, 12.306], [5.666, 2.818, 12.465], [8.237, 9.932, 11.692], [6.747, 4.983, 11.561], [0.908, 0.423, 11.136], [4.617, 9.996, 6.406], [5.6, 1.878, 5.892], [1.66, 4.864, 8.672], [2.139, 3.711, 7.64], [3.172, 8.185, 13.373], [7.508, 7.436, 11.514], [6.895, 3.381, 11.536], [2.479, 8.974, 9.576], [7.954, 4.515, 6.15], [6.323, 6.44, 11.037], [3.749, 8.804, 8.587], [10.024, 2.492, 7.571], [2.183, 3.877, 6.019], [6.655, 2.83, 10.034], [4.959, 3.397, 7.965], [8.958, 0.652, 13.856], [9.298, 9.878, 12.919], [3.728, 3.622, 5.589], [8.817, 10.15, 6.286], [9.662, 0.844, 5.554], [1.021, 2.878, 5.424], [1.15, 9.013, 8.584], [3.122, 3.426, 12.332], [6.305, 6.466, 9.412], [2.187, 6.271, 8.077], [2.689, 5.885, 12.456], [4.192, 2.273, 11.907], [5.723, 0.973, 8.364], [9.494, 8.404, 9.996], [2.296, 10.326, 10.516], [6.803, 7.678, 8.437], [1.872, 5.429, 5.61], [10.202, 9.527, 9.068], [5.679, 7.827, 7.268], [0.908, 1.886, 11.75], [5.149, 3.364, 6.337], [10.038, 2.383, 5.943], [9.385, 9.998, 7.787], [8.171, 4.303, 7.765], [5.798, 0.552, 6.782], [4.223, 2.16, 10.276], [9.48, 3.697, 8.513], [8.848, 3.365, 5.403], [9.171, 8.451, 13.67], [4.233, 8.568, 7.072], [8.043, 8.697, 10.674], [9.222, 3.172, 9.973], [7.244, 10.468, 6.402], [8.555, 5.945, 5.633], [9.135, 7.288, 6.352], [0.558, 4.513, 12.098], [5.377, 2.351, 9.149], [8.223, 7.359, 7.711], [0.26, 7.228, 6.53], [1.817, 6.752, 6.566], [8.934, 8.699, 5.551], [9.681, 7.928, 15.143], [1.379, 0.631, 22.916], [5.519, 4.086, 19.188], [3.973, 2.381, 21.831], [0.56, 7.563, 19.271], [9.222, 5.881, 21.808], [4.197, 2.4, 19.641], [2.857, 4.13, 21.535], [6.769, 5.785, 19.302], [8.102, 4.132, 21.523], [2.926, 2.272, 17.955], [5.344, 2.385, 23.304], [7.786, 9.375, 23.341], [6.638, 0.629, 22.927], [9.17, 4.333, 17.392], [3.974, 5.883, 21.828], [8.021, 2.369, 17.908], [9.22, 9.381, 21.807], [2.53, 2.379, 23.352], [0.38, 9.969, 12.395], [1.527, 5.67, 19.166], [4.37, 7.655, 17.774], [6.639, 4.131, 22.924], [10.588, 2.381, 23.283], [1.383, 4.128, 22.918], [1.256, 3.571, 17.285], [6.715, 2.413, 19.481], [0.72, 1.122, 15.232], [5.383, 0.637, 21.346], [5.384, 7.631, 21.344], [7.787, 5.881, 23.339], [2.529, 5.881, 23.344], [4.26, 9.398, 19.661], [8.103, 7.63, 21.52], [10.63, 0.634, 21.326], [7.051, 0.561, 17.761], [1.516, 2.415, 19.49], [10.631, 7.635, 21.328], [9.416, 2.483, 19.52], [3.094, 9.155, 15.874], [6.64, 7.628, 22.923], [8.303, 6.122, 18.042], [7.787, 2.382, 23.341], [1.382, 7.632, 22.915], [4.253, 5.882, 19.651], [3.972, 9.384, 21.827], [5.343, 9.384, 23.299], [6.538, 3.825, 17.358], [2.528, 9.382, 23.348], [3.024, 9.41, 17.93], [9.507, 5.768, 19.657], [5.622, 0.607, 19.241], [6.785, 9.37, 19.572], [10.589, 5.882, 23.282], [5.343, 5.883, 23.304], [1.793, 0.593, 17.695], [5.689, 7.647, 19.25], [1.852, 7.65, 17.681], [3.116, 6.065, 17.883], [9.589, 7.664, 17.999], [10.781, 4.032, 19.092], [9.22, 2.382, 21.808], [0.436, 0.606, 19.236], [2.855, 0.633, 21.533], [10.631, 4.129, 21.33], [4.29, 0.677, 17.709], [2.858, 7.635, 21.534], [5.381, 4.136, 21.345], [9.58, 0.657, 17.709], [10.587, 9.387, 23.281], [8.102, 0.63, 21.529], [9.499, 9.509, 19.712], [8.257, 9.4, 18.114], [8.323, 1.924, 15.896], [3.049, 2.572, 15.626], [9.156, 9.219, 16.054], [10.07, 3.134, 11.529], [1.152, 2.887, 15.564], [9.576, 0.531, 15.771], [4.964, 4.059, 15.472], [10.326, 0.366, 9.954], [8.431, 2.549, 14.161], [3.336, 5.97, 15.773], [7.419, 4.105, 14.672], [8.905, 6.559, 15.688], [1.54, 9.361, 19.463], [2.542, 0.081, 14.189], [10.158, 3.604, 14.646], [7.092, 7.732, 17.683], [4.013, 4.145, 17.695], [2.595, 7.531, 15.095], [8.966, 4.738, 15.471], [0.757, 7.705, 15.034]]}, "run_times": ["melt and quench of 2 cells with the learned potential PET-MAD, 64 runs (164 atoms): 2,254 to 5,695 s each on 4 vCPUs (AMD EPYC, Intel Xeon).", "r²SCAN relaxation, 128 runs (164 atoms): 129 to 1,368 s each on 16 vCPUs (AMD EPYC, Intel Xeon).", "HSE06 single point, 4 runs (164 atoms): 398 to 776 s each on 16 vCPUs (AMD EPYC)."]}